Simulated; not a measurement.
{"material": "amorphous SiO₂/largely crystalline HfO₂ with an oxide layer of 75% Sm and 25% Al", "family": "dipole layers between amorphous silica and largely crystalline hafnia", "design": {"dopant": "Sm", "codopant": "Al", "share": 25}, "added_cations_1e14_per_cm2": {"Al": 1.81, "Sm": 5.44}, "method": "Learned potentials made this structure. NEP89 quenched the two films, and PET-MAD relaxed them, and then, with every mass set to 25 u, melted the middle of the stack at 5000 K, held it at 3200 K for 4.5 ps, cooled it to 1400 K in 9 ps and then to 100 K, and relaxed it. r²SCAN in our DFT code at 500 eV (PAW, Γ point, dipole correction) then relaxed it for up to 12 steps, towards 0.12 eV/Å. Atoms tagged 0 stayed where the potentials put them, and those tagged 2 moved as one body. The undoped stacks' and crystalline oxides' values were calculated beforehand in our DFT code, with the same PAW files. A threshold shift is the vacuum step of a blank, which is the same stack with a layer of HfO₂, less this stack's. The learned potential is poor for open 4f shells, so it melted Y in place of Sm, and only the DFT relaxation tells the two apart. There Sm is trivalent, with its 4f electrons held in the core, so their levels are left out of the gap.", "check_against_measurements": "This method missed its check: for six elements, differences between mean shifts were 0.32 V off, where 0.25 was allowed and predicting no change gives 0.44. That supports a large change's direction, and not its size. The other quantities are unchecked. Measured with Al alone, in other stacks: +40 mV for each 10¹⁴/cm² (Suarez-Segovia et al., IEEE Electron Device Letters), and +0.12 V for 0.56 nm of its oxide (Zheng et al., IEEE Transactions on Electron Devices, 2022). No measured shift was compared for Sm.", "limits": "There is no silicon channel, gate metal or fixed charge, and the layer was put at the interface by hand. The potentials have no explicit long-range electrostatics. PET-MAD's energies favour large dipoles more than r²SCAN's do, so it probably exaggerates differences between layers. The slab's free faces can set its gap. The melt's height is fixed by an assumed volume for each oxide, which the added thickness mostly repeats.", "note": "This is one small glass. Its step scatters from glass to glass by 0.6 to 1.2 V, depending on the layer, so only the mean of many is a prediction. A state's shares are as our DFT code divides it among the atoms, and another division would give other shares.", "caution": "Some of these results are doubtful; see the notes after them.", "zero_of_the_shifts": "The blank only adds HfO₂ to HfO₂, which should shift nothing, yet its vacuum step lies 0.26 ± 0.05 V from that of the stack with no layer, for an unknown cause. So the zero of these shifts is unsure by about that much, and those from the blank were mostly more negative than the measured ones.", "threshold_shift_of_all_cells_V": {"mean": -0.41, "standard_error": 0.08, "cells": 128, "mean_from_the_stack_with_no_layer": -0.145}, "r2SCAN": {"vacuum_step_hafnia_less_silica_eV": -1.841, "slab_gap_eV": 4.32, "highest_filled_state_shares": {"Si": 0.03, "O": 0.93, "Hf": 0.01, "Sm": 0.03, "Al": 0.0}, "lowest_empty_state_shares": {"Si": 0.0, "O": 0.42, "Hf": 0.56, "Sm": 0.01, "Al": 0.0}, "threshold_shift_V": 0.361, "largest_force_left_eV_per_angstrom": 0.255, "dopants": {"Al": {"effective_coordination_number": 4.15, "oxygen_bond_angstrom": 1.812, "share_of_its_oxygens_on_Si": 0.38, "share_of_its_oxygens_on_Hf": 0.5}, "Sm": {"effective_coordination_number": 5.6, "oxygen_bond_angstrom": 2.337, "share_of_its_oxygens_on_Si": 0.44, "share_of_its_oxygens_on_Hf": 0.6}}, "Si_O_Si_bridges": 41, "oxygens_on_one_Si": 14, "O_O_bonds": 0}, "structure_from_the_learned_potentials": {"cell_angstrom": [10.5, 10.5, 29.0], "elements": "Si O Si O O O O O O Si O O Si O O O Si O O O Si O O O Si O O O O O Si O Si Si Si Si Si Si O O O O O Si Si O O O Si O O Si O Si Si O O Si O Si O O O O Si O O O O O Si O O Hf O O O O O O O O Hf Hf O Hf O O Hf O O O O O O O O O Hf Hf Hf Hf Hf Hf Hf O Hf O O O O O Hf Hf Hf Hf O O O Hf O O O Hf O O O Hf O O O O O Hf Hf O O O O Hf O Hf O O O O O O Sm Sm Al Sm O Sm O O Sm O O Sm O Al O O", "tags": "00101001100001000111111100000101000011100011011011010110011001000110111021122122111211212121211222121211122111121121221122221122221212211212122111111111111111111111", "positions_angstrom": [[4.132, 8.754, 5.902], [2.688, 8.373, 5.2], [6.563, 9.031, 15.269], [7.721, 10.191, 6.263], [5.023, 9.263, 15.669], [3.812, 10.216, 6.51], [1.936, 1.716, 6.02], [4.32, 2.897, 10.212], [1.12, 4.677, 12.021], [5.612, 3.394, 6.614], [0.353, 2.418, 8.11], [10.269, 0.332, 6.616], [8.254, 7.881, 8.437], [9.413, 2.565, 10.288], [8.756, 3.938, 7.872], [3.432, 5.638, 8.32], [9.342, 2.672, 8.704], [1.979, 2.437, 10.966], [3.245, 6.305, 11.771], [6.88, 2.941, 10.576], [4.055, 7.612, 11.24], [5.894, 5.244, 10.024], [8.802, 3.796, 12.332], [1.41, 6.255, 9.916], [0.407, 1.832, 6.572], [3.043, 1.366, 8.29], [9.001, 9.326, 8.42], [4.945, 4.82, 6.19], [0.233, 7.231, 5.521], [0.919, 2.456, 13.539], [9.237, 6.753, 5.96], [3.451, 7.934, 9.762], [8.638, 3.799, 6.245], [2.546, 6.866, 8.945], [3.883, 5.871, 6.765], [1.753, 7.31, 6.047], [1.815, 3.26, 12.396], [7.926, 4.791, 13.234], [3.45, 0.432, 10.887], [9.83, 2.774, 5.745], [2.514, 5.866, 5.87], [5.71, 3.415, 8.218], [8.19, 6.815, 18.188], [0.807, 2.576, 15.178], [7.04, 8.724, 6.044], [8.85, 5.48, 14.31], [1.852, 1.622, 16.103], [8.46, 1.379, 8.226], [5.685, 3.658, 9.786], [7.824, 1.416, 12.376], [4.424, 7.41, 6.79], [1.586, 6.15, 11.545], [5.634, 8.903, 5.24], [6.739, 6.42, 10.778], [8.242, 2.624, 11.402], [9.16, 6.843, 7.583], [8.917, 5.226, 5.532], [3.155, 1.784, 9.982], [7.863, 7.165, 9.844], [3.354, 1.25, 6.721], [6.888, 8.104, 7.566], [0.842, 7.308, 12.329], [7.098, 3.296, 5.948], [4.581, 2.198, 6.21], [8.854, 0.055, 7.376], [2.354, 10.322, 13.582], [6.728, 3.783, 13.905], [1.863, 7.658, 7.667], [7.31, 5.854, 12.165], [5.649, 7.538, 11.149], [3.523, 10.378, 12.428], [8.114, 7.74, 5.297], [9.171, 1.62, 23.746], [6.766, 1.694, 18.594], [0.101, 1.786, 19.465], [6.362, 1.618, 23.796], [9.172, 5.122, 23.743], [8.131, 8.706, 20.076], [1.432, 3.369, 21.984], [3.927, 8.618, 23.747], [5.343, 8.59, 19.99], [0.062, 4.942, 19.323], [1.662, 8.601, 18.123], [10.466, 10.367, 23.372], [8.097, 3.328, 18.236], [4.123, 3.432, 19.664], [3.922, 1.625, 23.742], [5.635, 6.981, 18.033], [7.8, 1.619, 22.273], [8.066, 1.616, 20.2], [3.963, 6.868, 21.787], [5.314, 1.668, 20.006], [9.178, 8.62, 23.746], [8.312, 0.203, 18.13], [2.697, 3.259, 18.184], [3.919, 5.122, 23.747], [6.361, 5.118, 23.797], [3.957, 3.376, 21.787], [6.822, 5.088, 18.428], [5.216, 6.869, 23.372], [6.824, 8.629, 18.548], [2.551, 5.12, 22.271], [9.356, 3.395, 19.746], [9.63, 6.84, 19.57], [4.193, 6.86, 19.66], [6.682, 3.369, 21.983], [10.469, 6.869, 23.368], [1.386, 4.089, 15.624], [6.59, 7.53, 14.71], [7.519, 8.859, 16.601], [0.421, 10.298, 17.87], [9.208, 3.368, 21.789], [1.751, 1.48, 18.268], [6.425, 1.534, 13.804], [7.799, 5.119, 22.272], [4.273, 10.366, 19.709], [9.211, 10.368, 21.788], [1.113, 5.12, 23.794], [8.114, 5.13, 20.152], [9.577, 10.388, 19.643], [1.112, 1.618, 23.8], [6.368, 8.62, 23.798], [6.686, 10.368, 21.98], [5.212, 3.369, 23.37], [5.337, 5.159, 19.863], [0.389, 7.028, 17.834], [6.687, 6.87, 21.986], [5.219, 10.367, 23.371], [1.435, 10.37, 21.984], [3.962, 10.366, 21.79], [0.135, 8.631, 19.76], [9.212, 6.87, 21.786], [5.575, 3.357, 18.155], [2.554, 8.62, 22.273], [2.548, 1.62, 22.273], [2.783, 1.523, 20.109], [2.828, 5.174, 20.064], [1.438, 6.871, 21.978], [9.938, 8.563, 15.241], [10.462, 3.368, 23.373], [3.054, 6.884, 17.92], [7.804, 8.619, 22.274], [1.119, 8.618, 23.796], [2.806, 8.629, 19.943], [9.887, 2.005, 15.668], [7.262, 10.373, 14.629], [3.122, 3.656, 13.288], [2.556, 6.464, 14.771], [1.665, 5.17, 17.831], [4.276, 7.113, 15.983], [2.85, 4.725, 14.656], [9.292, 10.438, 16.112], [3.81, 8.791, 12.312], [1.314, 8.225, 14.177], [4.349, 4.81, 15.605], [5.786, 10.397, 18.261], [3.441, 0.23, 15.539], [2.382, 8.836, 16.154], [5.75, 2.15, 15.61], [8.471, 6.837, 15.822], [6.935, 5.088, 16.424], [5.89, 3.946, 15.567], [3.099, 0.004, 18.016], [4.714, 0.683, 13.258]]}, "structure_after_r2SCAN": {"cell_angstrom": [10.5, 10.5, 29.0], "elements": "Si O Si O O O O O O Si O O Si O O O Si O O O Si O O O Si O O O O O Si O Si Si Si Si Si Si O O O O O Si Si O O O Si O O Si O Si Si O O Si O Si O O O O Si O O O O O Si O O Hf O O O O O O O O Hf Hf O Hf O O Hf O O O O O O O O O Hf Hf Hf Hf Hf Hf Hf O Hf O O O O O Hf Hf Hf Hf O O O Hf O O O Hf O O O Hf O O O O O Hf Hf O O O O Hf O Hf O O O O O O Sm Sm Al Sm O Sm O O Sm O O Sm O Al O O", "tags": "00101001100001000111111100000101000011100011011011010110011001000110111021122122111211212121211222121211122111121121221122221122221212211212122111111111111111111111", "positions_angstrom": [[4.132, 8.754, 5.902], [2.688, 8.373, 5.2], [6.573, 9.31, 15.001], [7.721, 10.191, 6.263], [5.018, 9.439, 15.392], [3.812, 10.216, 6.51], [1.936, 1.716, 6.02], [4.264, 3.037, 10.181], [1.056, 4.737, 11.908], [5.612, 3.394, 6.614], [0.353, 2.418, 8.11], [10.269, 0.332, 6.616], [8.254, 7.881, 8.437], [9.432, 2.631, 10.281], [8.756, 3.938, 7.872], [3.432, 5.638, 8.32], [9.342, 2.672, 8.704], [1.92, 2.462, 10.809], [3.141, 6.445, 11.808], [6.844, 2.991, 10.577], [3.996, 7.713, 11.232], [5.889, 5.312, 10.028], [8.744, 4.017, 12.213], [1.381, 6.27, 9.861], [0.407, 1.832, 6.572], [3.043, 1.366, 8.29], [9.001, 9.326, 8.42], [4.945, 4.82, 6.19], [0.233, 7.231, 5.521], [0.796, 2.536, 13.302], [9.237, 6.753, 5.96], [3.409, 7.976, 9.749], [8.638, 3.799, 6.245], [2.546, 6.866, 8.945], [3.883, 5.871, 6.765], [1.753, 7.31, 6.047], [1.746, 3.305, 12.209], [7.884, 4.918, 13.225], [3.564, 0.536, 10.763], [9.83, 2.774, 5.745], [2.514, 5.866, 5.87], [5.71, 3.415, 8.218], [8.19, 7.196, 17.919], [0.644, 2.864, 14.899], [7.04, 8.724, 6.044], [8.853, 5.494, 14.325], [1.651, 1.947, 15.882], [8.46, 1.379, 8.226], [5.665, 3.731, 9.77], [7.929, 1.58, 12.374], [4.424, 7.41, 6.79], [1.482, 6.226, 11.481], [5.634, 8.903, 5.24], [6.699, 6.507, 10.792], [8.251, 2.769, 11.36], [9.16, 6.843, 7.583], [8.917, 5.226, 5.532], [3.164, 1.87, 9.897], [7.843, 7.216, 9.863], [3.354, 1.25, 6.721], [6.888, 8.104, 7.566], [0.677, 7.363, 12.209], [7.098, 3.296, 5.948], [4.581, 2.198, 6.21], [8.854, 0.055, 7.376], [2.417, 10.683, 13.378], [6.686, 3.926, 13.889], [1.863, 7.658, 7.667], [7.219, 6.014, 12.224], [5.583, 7.616, 11.139], [3.622, 10.576, 12.309], [8.114, 7.74, 5.297], [9.199, 2.069, 23.431], [6.745, 2.097, 18.181], [0.071, 2.223, 19.196], [6.39, 2.067, 23.481], [9.2, 5.571, 23.429], [8.14, 9.143, 19.79], [1.46, 3.818, 21.67], [3.956, 9.068, 23.432], [5.354, 9.037, 19.718], [0.048, 5.35, 18.914], [1.675, 9.013, 17.836], [10.494, 10.816, 23.058], [8.054, 3.796, 17.881], [4.079, 3.871, 19.333], [3.95, 2.074, 23.427], [5.66, 7.399, 17.834], [7.828, 2.069, 21.958], [8.035, 2.074, 19.851], [3.992, 7.317, 21.472], [5.316, 2.139, 19.606], [9.206, 9.07, 23.432], [8.266, 0.556, 17.849], [2.666, 3.682, 17.866], [3.948, 5.572, 23.433], [6.389, 5.567, 23.482], [3.985, 3.825, 21.472], [6.812, 5.551, 18.16], [5.244, 7.318, 23.058], [6.826, 9.074, 18.284], [2.579, 5.569, 21.956], [9.33, 3.83, 19.411], [9.658, 7.229, 19.265], [4.177, 7.295, 19.365], [6.71, 3.818, 21.668], [10.497, 7.318, 23.054], [1.249, 4.374, 15.216], [6.707, 7.84, 14.381], [7.515, 9.163, 16.341], [0.401, 10.714, 17.678], [9.236, 3.817, 21.474], [1.7, 1.915, 18.024], [6.475, 1.804, 13.692], [7.827, 5.569, 21.958], [4.284, 10.8, 19.412], [9.239, 10.817, 21.474], [1.141, 5.569, 23.479], [8.133, 5.558, 19.861], [9.566, 10.788, 19.352], [1.14, 2.067, 23.485], [6.397, 9.07, 23.484], [6.714, 10.817, 21.666], [5.24, 3.819, 23.056], [5.346, 5.54, 19.554], [0.327, 7.498, 17.457], [6.715, 7.32, 21.671], [5.247, 10.817, 23.056], [1.464, 10.819, 21.67], [3.99, 10.815, 21.475], [0.136, 9.013, 19.489], [9.24, 7.32, 21.472], [5.525, 3.804, 17.702], [2.583, 9.07, 21.958], [2.576, 2.069, 21.959], [2.796, 1.995, 19.823], [2.859, 5.608, 19.786], [1.466, 7.32, 21.664], [9.99, 8.894, 14.843], [10.49, 3.817, 23.058], [3.086, 7.333, 17.616], [7.832, 9.069, 21.959], [1.147, 9.067, 23.481], [2.831, 9.065, 19.672], [9.673, 2.439, 15.358], [7.296, 10.632, 14.405], [3.062, 3.706, 13.085], [2.596, 6.638, 14.734], [1.657, 5.628, 17.24], [4.706, 7.077, 15.675], [2.787, 4.896, 14.357], [9.349, 10.776, 15.812], [3.753, 8.94, 12.273], [1.468, 8.536, 13.895], [4.212, 4.764, 15.373], [5.747, 10.794, 17.94], [3.512, 0.622, 15.402], [2.221, 9.348, 15.935], [5.922, 2.237, 15.66], [8.68, 7.21, 15.571], [6.594, 5.604, 16.136], [5.792, 4.059, 15.668], [3.063, 0.445, 17.778], [4.828, 0.879, 13.1]]}, "notes_on_the_results": {"known_limit": "Where our DFT code holds a lanthanide's 4f shell in the core, it uses pslibrary's PAW files with an added f projector. That projector was set by agreement with VASP, so a repeat in VASP isn't wholly independent. "}, "run_times": ["melt and quench of 2 cells with the learned potential PET-MAD, 64 runs (164 atoms): 2,030 to 4,439 s each on 4 vCPUs (AMD EPYC, Intel Xeon).", "r²SCAN relaxation in our DFT code, 128 runs (164 atoms): 111 to 1,265 s each on 16 vCPUs (AMD EPYC, Intel Xeon).", "HSE06 single point in our DFT code, 4 runs (164 atoms): 467 to 897 s each on 16 vCPUs (AMD EPYC, Intel Xeon)."]}